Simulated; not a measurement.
{"fragment": "Hf(NH2)F3", "formula": "HfH2NF3", "face": "HfN(100)", "about": "Part of a network of reactions for the thermal atomic layer deposition of HfN on itself. The slab was cut from the crystal at rev-vdW-DF2's lattice (a = 4.529 Å), and is 6.9 Å thick, with its lowest 50% of atoms held and Hf and N outermost. In rev-vdW-DF2 it had the lowest surface energy of 6 endings with the film's own formula, of 6 low-index faces that aren't polar, each in its smallest cell. In rev-vdW-DF2's tests of this slab with Cl, CO and an adatom, a finer k-mesh than the energies' moved an energy of adsorption by up to 0.02 eV (1.1%), a wider cell (where the site was the same) by 0.01 eV (0.6%), and more held layers by 0.07 eV (3.0%), where the percentages are of those energies' mean size. Its low work function can bring the program's warning of density in the vacuum, but 7.5 Å more vacuum moved the energies of NH₃, NH₂ and Br by at most 0.001 eV (0.1% of their binding). Vibrations are taken on a rigid slab, so by the reduced mass the stretch of a bond to one of its N, other than H's, can be a quarter or more too low.", "method": "Plane-wave PAW DFT. rev-vdW-DF2 made the structures and vibrations, from starts that learned potentials proposed, and r²SCAN+rVV10, optB88-vdW and RPBE are single points on those structures. optB88-vdW is close kin to rev-vdW-DF2, so their agreement shows little, and RPBE has no dispersion, so it binds large fragments too weakly. A star marks what is adsorbed. Each fragment is alone in its cell on a clean face, where a film that grows is crowded and rough. Energies are electronic, with no zero-point energy unless they say so. The slab is Hf40N40, with its lowest 40 atoms held, in a cell of 1.03 nm² by 25 Å, with a dipole correction. Its k-mesh is 2×2 shifted for structures and 3×3 for energies, which are extrapolated from a Gaussian smearing of 0.2 eV. Each energy had a search for lower electronic states. rev-vdW-DF2's also tested for a magnet, and the other methods have spin only where it found one. Free molecules and solids were relaxed in rev-vdW-DF2 too, in cells and meshes of their own, and each method has one cutoff for them and the slab. Atoms count as bonded within 1.22 times the sum of their covalent radii plus 0.1 Å, and hollows of different stacking aren't told apart. Wavenumbers are with the slab held still, so by the reduced mass the stretch of a bond to one of its atoms is too low, by up to about half where that atom is much the lighter.", "search": "The learned potential PET-MAD relaxed 112 starts, which were made by docking it at random sites. It then tried 96 changes to the lowest. Another learned potential relaxed 144 more starts. DFT relaxed 3 of the proposed structures.", "known_errors": ["Against 9 binding energies of H, O and small molecules on Ru, Rh and Ir, derived from measurements, the mean absolute error was 0.33 eV (29% of the mean size) in rev-vdW-DF2, 0.49 (43%) in r²SCAN+rVV10, 0.33 (29%) in optB88-vdW and 0.29 (25%) in RPBE. In rev-vdW-DF2, all of them were too strong. RPBE's error is mostly that of NH₃ and two alkanes, which it binds too weakly or not at all. In rev-vdW-DF2, 7 differences between them of over 0.2 eV (0.61 on average) were 25% off, and 100% had the right sign. So rev-vdW-DF2 missed our pass mark (0.2 eV and 25%, with differences under 50% off and 85% right in sign). Trends between faces are barely tested. No measured case had a halogen, a precursor or a large ligand, or was on Mo or a compound.", "In all 26 whole reactions that were checked against tabulated enthalpies (of metal halides, carbonyls and RuO₄), all four methods put the way from the gaseous precursor to the film too far uphill, by a mean 1.6 to 1.9 eV a molecule (47% to 57% of the mean size). Their spread doesn't show this error, and how it's shared among the steps is unknown.", "A random 75 early fragments were searched again, about three times as hard and from another seed. In rev-vdW-DF2 that found a state over 0.1 eV lower (3% of a mean formation energy) in 6 of them, by at most 0.8 eV. The larger ones among them had had about 50 to 65 starts on PET-MAD, where later ones have 112."], "formation_energy_eV": {"reaction": "Hf(solid) + 3 HF(g) + NH3(g) → Hf(NH2)F3* + 2 H2(g)", "rev-vdW-DF2": -8.89, "r²SCAN+rVV10": -9.71, "optB88-vdW": -9.37, "RPBE": -7.38, "range": "2.33 eV, 26% of their mean size (0.82 eV without RPBE)", "signs": "agree"}, "in_rev-vdW-DF2": {"bonded": "Hf to 4 Hf and 1 N; F to 1 Hf (×3); N to 1 Hf", "bonds_to_the_slab_Å": {"Hf1–N(s)": [2.02], "Hf1–Hf(s)": [3.14, 3.16, 3.16, 3.16], "F2–Hf(s)": [2.27], "F3–Hf(s)": [2.28], "F4–Hf(s)": [2.28], "N5–Hf(s)": [2.36]}, "own_bonds_Å": {"Hf1–F2": 2.08, "Hf1–F3": 2.06, "Hf1–F4": 2.06, "Hf1–N5": 2.17, "N5–H6": 1.02, "N5–H7": 1.02}, "bader_charge_e": -0.68, "bader_charges_e": {"Hf1": 2.3, "F2": -0.78, "F3": -0.78, "F4": -0.78, "N5": -1.33, "H6": 0.35, "H7": 0.35}, "work_function_eV": {"clean": 2.87, "with_it": 2.72}, "d_band_centre_of_the_bonded_atoms_when_clean_eV": 1.44, "largest_move_of_a_slab_atom_Å": 0.13, "wavenumbers_cm-1": "72 76 125 145 159 183 194 235 235 263 301 431 438 443 488 500 637 648 1483 3353 3435", "poses_and_their_eV_above_it_on_the_structures_mesh": [["Hf to 4 Hf and 1 N; F to 1 Hf (×3); N to 1 Hf", 0.0], ["Hf to 4 Hf and 1 N; F to 1 Hf (×2); N to 1 Hf", 0.04], ["Hf to 4 Hf and 1 N; F to 1 Hf (×2); N to 1 Hf", 0.1]], "structure_Å": "Hf1 0.00 0.00 2.05; F2 1.86 -0.92 2.19; F3 0.90 1.85 2.19; F4 -0.94 -1.83 2.19; N5 -1.92 0.97 2.31; H6 -1.96 1.91 2.70; H7 -2.71 0.44 2.71; Hf(s) -1.08 -2.08 -0.07; Hf(s) 1.02 2.12 -0.07; Hf(s) -2.13 1.06 -0.04; Hf(s) 2.08 -1.04 -0.07; N(s) -0.02 0.01 0.03"}, "run_times": ["a search for a fragment's poses with the learned potential PET-MAD (87 atoms): 315 s on 16 vCPUs (Intel Xeon).", "relaxations with a learned potential, and not DFT (87 atoms): 35 s on one shared H100.", "rev-vdW-DF2 relaxation of a slab, 4 runs (80 to 87 atoms): 41 to 361 s each on 16 vCPUs (AMD EPYC, Intel Xeon).", "rev-vdW-DF2 single point on a slab, with a search for lower electronic states, 4 runs (80 to 87 atoms): 50 to 641 s each on 16 vCPUs (AMD EPYC, Intel Xeon).", "r²SCAN+rVV10 single point on a slab, with a search for lower electronic states, 2 runs (80 to 87 atoms): 185 to 305 s each on 16 vCPUs (AMD EPYC, Intel Xeon).", "optB88-vdW single point on a slab, with a search for lower electronic states, 2 runs (80 to 87 atoms): 68 to 70 s each on 16 vCPUs (AMD EPYC).", "RPBE single point on a slab, with a search for lower electronic states, 2 runs (80 to 87 atoms): 60 to 89 s each on 16 vCPUs (AMD EPYC, Intel Xeon).", "rev-vdW-DF2 force constants of an adsorbate by finite differences in the DFT code, 2 runs (87 atoms): 380 to 812 s each on 16 vCPUs (AMD EPYC, Intel Xeon)."]}